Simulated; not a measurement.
{"title": "an adsorbed PdCl taking Cl from the terrace, and leaving as PdCl₂, on Pd(111) with 4 Cl on the cell's terrace", "sort": "a metal adatom's uptake of a ligand, and its desorption", "process": "chemical etching, by neutral molecules or atoms in a vacuum, with no ions, light or solvent", "equation": "*PdCl + *Cl → PdCl₂(g)", "notation": "A star marks an atom or group that is bound to the metal, and (g) one molecule in the gas. The adatom is written with every ligand that touches it, whether or not that also touches the terrace.", "surface": "Pd(111), with one Pd adatom as *PdCl, and 4 further Cl on the terrace in each cell (3.8 per nm²). A learned potential relaxed 240 arrangements, and DFT 3 of the lowest that have just those ligands on the adatom, a further Cl near it and a whole terrace. The lowest that kept those ligands and the terrace in DFT is used, and another form may be lower.", "series": [{"series": "A metal's adatom takes a ligand from the terrace and desorbs (the element that it takes: Cl; the atoms of that element that it already has: 1; its other ligands, which are O atoms: 0; the atoms of that element on the cell's terrace: 4)", "what_changes": "the metal and its face", "here": "Pd on Pd(111)"}, {"series": "A metal's adatom takes a ligand from the terrace and desorbs (the metal and its face: Pd on Pd(111); the atoms of that element that it already has: 1; its other ligands, which are O atoms: 0; the atoms of that element on the cell's terrace: 4)", "what_changes": "the element that it takes", "here": "Cl"}, {"series": "A metal's adatom takes a ligand from the terrace and desorbs (the metal and its face: Pd on Pd(111); the element that it takes: Cl; the atoms of that element that it already has: 1; its other ligands, which are O atoms: 0)", "what_changes": "the atoms of that element on the cell's terrace", "here": 4}], "method": {"slab": "The slab was cut from the bulk crystal, with 4 atomic layers. The lowest 2 are held at the bulk's places. For this record DFT relaxed all but the 32 held atoms of the slab's 70 (Pd₆₅Cl₅), in a periodic cell of 11.00 by 11.00 Å at 120° (1.05 nm²) that is 22.5 Å high.", "dft": "Plane-wave PAW DFT, with a cutoff of 510 eV (around which the plane waves fade out), a 3×3 mesh of k-points shifted from Γ by 0.5 and 0.5 of a step, Gaussian smearing of 0.2 eV and a dipole correction. Each gas is one molecule in a box, at the same cutoff. Structures were converged on r²SCAN+rVV10's own forces, to 0.03 eV/Å unless a doubt says otherwise, by our optimiser, in which a learned potential only chooses the next point. Each energy is then a single point with a search for lower electronic states, magnetic ones included. That search keeps the metal's magnetic order.", "search": "Paths were searched with the potential PET-MAD (PET-MAD-S 1.6, learned from r²SCAN without spin), with D3(BJ) added. From 4 choices of reacting atoms it relaxed 411 poses with the bonds half made, tried to climb from 15 of them to saddles, and drove the bonds from 40 other starts, and found 42 paths, repeats included. The choices were of these sorts: with Cl pulled along the terrace; with Cl pulled off the terrace. 7 of the lowest paths were then tried in DFT. The record gives the lowest, preferring those without side reactions. Each saddle has a negative curvature in DFT, and was followed down on both sides. A lower path, or another reaction altogether, may exist. Beside those counts, a second search from 51 new starts, with another learned potential, offered DFT two further paths.", "zero_point_terms": "They are harmonic, from the vibrations of 9 atoms at and around the reacting bonds, with all the others held.", "warnings": "The optimiser's points go through the program's interface for dynamics, which can warn of a trajectory's energy whenever the search jumps to an unrelated structure. A real change of electronic state at a given structure shows against its single point, and is then listed as a doubt."}, "known_errors": ["This sort of step hasn't been checked against measurements. In a related check of 14 measured bonds of H, O, Cl and I atoms to metals, r²SCAN+rVV10 overbound by a mean 12% (28% in the four with a halogen), where RPBE erred by 5%.", "In 25 such steps whose site and path were searched again, from other seeds and harder, the barrier moved by a mean 0.09 eV (16%). It fell by 0.1 to 0.2 eV in four, and rose by 0.1 to 0.5 eV in six. ", "Energies are electronic ones, extrapolated to no smearing, with no zero-point, thermal or entropy terms and no spin–orbit coupling. They hold for this slab and coverage, and the slab's size wasn't varied for this case.", "The adatom stands for one that a step edge, an ion or earlier etching has supplied, and the cost of making it isn't included. Real metals often etch through a thicker reacted layer, or as dimers and trimers, which weren't calculated."], "doubts": ["The leaving molecule has an open shell, for which semilocal DFT without spin–orbit coupling is less sure. That bears only on the energies to the gas.", "Some of these results are doubtful; see the notes after them."], "reacting_bonds": {"mechanism_searched": "The adatom binds one more Cl, which may also stay bound to the terrace. The path ends at the adsorbed PdCl₂, if that has a minimum, and the desorption is then given only as an energy.", "bonds_to_form": ["Pd65–Cl67"], "bonds_free_to_break_or_stay": ["Pd56–Cl67", "Pd51–Cl67", "Pd55–Cl67"]}, "outcome": "One saddle was found on the path. The step's largest rise is from the path's end to the products apart. The barrier's saddle is that of the approach across the terrace, with the new bond's atoms still 3.8 Å apart. At the path's end the new ligand is on 2 terrace atoms.", "values": [{"quantity": "barrier", "definition": "The energy of the saddle less that of the surface before the step.", "eV": {"r²SCAN+rVV10": 0.05, "rev-vdW-DF2": 0.04, "RPBE": 0.01}, "agreement": "The slab's 2 methods with dispersion span 0.01 eV.", "zero_point_term_to_add_eV": {"r²SCAN+rVV10": 0.0}}, {"quantity": "reverse barrier", "definition": "The energy of the saddle less that of the path's end.", "eV": {"r²SCAN+rVV10": 0.51, "rev-vdW-DF2": 0.44, "RPBE": 0.42}, "agreement": "The slab's 2 methods with dispersion span 0.07 eV, or 14% of r²SCAN+rVV10's value.", "zero_point_term_to_add_eV": {"r²SCAN+rVV10": -0.01}}, {"quantity": "largest rise", "definition": "Each method's own largest rise from one state to a later one, between the reactants and the products, among the states that it calculated. In r²SCAN+rVV10 it's from the path's end to the products apart.", "eV": {"r²SCAN+rVV10": 3.98, "rev-vdW-DF2": 3.52, "RPBE": 2.02}, "agreement": "The slab's 2 methods with dispersion span 0.46 eV, or 12% of r²SCAN+rVV10's value.", "zero_point_term_to_add_eV": {"r²SCAN+rVV10": -0.03}}, {"quantity": "reaction energy", "definition": "The energy of the products apart less that of the surface before the step. It's negative where the step releases energy. The surface after is the lowest of 3 relaxed forms.", "eV": {"r²SCAN+rVV10": 3.52, "rev-vdW-DF2": 3.12, "RPBE": 1.61}, "agreement": "The slab's 2 methods with dispersion agree on the sign, and span 0.40 eV, or 11% of r²SCAN+rVV10's value. RPBE, without dispersion, has the same sign as r²SCAN+rVV10.", "zero_point_term_to_add_eV": {"r²SCAN+rVV10": -0.02}}, {"quantity": "reaction energy before anything leaves", "definition": "The energy of the path's end less that of the surface before the step. The path's end may not be the adsorbed product's lowest form.", "eV": {"r²SCAN+rVV10": -0.46, "rev-vdW-DF2": -0.4, "RPBE": -0.41}, "zero_point_term_to_add_eV": {"r²SCAN+rVV10": 0.01}}, {"quantity": "desorption energy of what leaves", "definition": "The energy of the products apart less that of the path's end. It includes the surface's relaxation afterwards, and no barrier to it was searched for. The path's end may not be the adsorbed product's lowest form.", "eV": {"r²SCAN+rVV10": 3.98, "rev-vdW-DF2": 3.52, "RPBE": 2.02}, "agreement": "The slab's 2 methods with dispersion agree on the sign, and span 0.46 eV, or 12% of r²SCAN+rVV10's value. RPBE, without dispersion, has the same sign as r²SCAN+rVV10.", "zero_point_term_to_add_eV": {"r²SCAN+rVV10": -0.03}}, {"quantity": "reaction energy to the lowest adsorbed product found", "definition": "The energy of the lowest adsorbed product of a separate search, to which no path was calculated, less that of the surface before the step. In it the adatom is on 3 terrace atoms, and has Cl at 2.28 Å (on 1 terrace atom) and Cl at 2.30 Å (on 1 terrace atom).", "eV": {"r²SCAN+rVV10": -0.68, "rev-vdW-DF2": -0.54, "RPBE": -0.57}}, {"quantity": "desorption energy from the lowest adsorbed product found", "definition": "The energy of the products apart less that of this adsorbed product. No barrier to it was searched for.", "eV": {"r²SCAN+rVV10": 4.21, "rev-vdW-DF2": 3.66, "RPBE": 2.17}, "agreement": "The slab's 2 methods with dispersion agree on the sign, and span 0.55 eV, or 13% of r²SCAN+rVV10's value. RPBE, without dispersion, has the same sign as r²SCAN+rVV10."}], "rate_constants": {"about": "log₁₀ of rates in s⁻¹ over one saddle at one site, by harmonic transition-state theory. Each takes its method's energies, and r²SCAN+rVV10's quantum vibrations of the atoms that the zero-point terms cover, with those under 50 cm⁻¹ raised to that. The spread is that of the methods with dispersion. It isn't the whole error, since tunnelling, other paths, anharmonic motion and the other atoms' entropy are left out. None is given where a barrier is too low for the theory, or from a molecule that the method binds by under 3kT. They haven't been checked against measurements, and aren't rates of growth or etching.", "tables": [{"of": "From the surface before the step over the saddle. The products lie above this saddle, so the whole step can be far slower.", "rates": [{"celsius": 25, "log10_per_second": {"r²SCAN+rVV10": 11.4, "rev-vdW-DF2": 11.6, "RPBE": null}, "spread_in_decades": 0.2}, {"celsius": 250, "log10_per_second": {"r²SCAN+rVV10": 11.8, "rev-vdW-DF2": 11.9, "RPBE": null}, "spread_in_decades": 0.1}, {"celsius": 600, "log10_per_second": {"r²SCAN+rVV10": 12.0, "rev-vdW-DF2": 12.1, "RPBE": null}, "spread_in_decades": 0.1}]}, {"of": "Backwards from the path's end over the saddle.", "rates": [{"celsius": 25, "log10_per_second": {"r²SCAN+rVV10": 4.1, "rev-vdW-DF2": 5.3, "RPBE": 5.6}, "spread_in_decades": 1.2}, {"celsius": 250, "log10_per_second": {"r²SCAN+rVV10": 7.8, "rev-vdW-DF2": 8.5, "RPBE": 8.6}, "spread_in_decades": 0.7}, {"celsius": 600, "log10_per_second": {"r²SCAN+rVV10": 9.7, "rev-vdW-DF2": 10.1, "RPBE": 10.3}, "spread_in_decades": 0.4}]}]}, "notes": ["In the surface after the step the other adsorbed Cl atoms are in the lowest arrangement that was relaxed for this record, so the energies to the gas include their rearranging.", "In rev-vdW-DF2 the atoms' moments differ much from r²SCAN+rVV10's in the surface before the step, the saddle, the path's end and the surface after the step.", "In RPBE the atoms' moments differ much from r²SCAN+rVV10's in the surface before the step, the saddle, the path's end and the surface after the step."], "states": {"about": "All of these are r²SCAN+rVV10's, unless a key names another method. An atom's number is its place in the cell, and a bonded neighbour is any atom within about 1.3 times the sum of the covalent radii, which at a saddle can be a mere contact. Energies count from the surface before the step, with any arriving gas far away. An imaginary wavenumber is from DFT's curvature along a direction that the optimiser's model gave, so its size is a lower limit. Atoms' moments are Hirshfeld's. Where a molecule has no bound empty level, its LUMO is a state of its box. A d band's centre is taken from 10 eV below the Fermi level to 5 eV above. The dipole is the whole cell's, and is positive where its positive end is on top.", "in_order": [{"state": "the surface before the step", "is": "a minimum", "energy_eV": 0.0, "lengths_Å": {"Pd65–Cl67": 4.41, "Pd56–Cl67": 2.46, "Pd51–Cl67": 2.49, "Pd55–Cl67": 2.47}, "bonded_neighbours_Å": {"Pd51": "Cl67 2.49, 9 Pd at 2.71 to 2.79", "Pd55": "Cl67 2.47, 9 Pd at 2.72 to 2.81", "Pd56": "Cl67 2.46, 9 Pd at 2.69 to 2.83", "Pd65": "Cl66 2.35, Pd53 2.56, Pd49 2.57, Pd52 2.69", "Cl67": "Pd56 2.46, Pd55 2.47, Pd51 2.49"}, "bader_charges_e": {"Pd51": 0.11, "Pd55": 0.12, "Pd56": 0.11, "Pd65": 0.25, "Cl67": -0.41}, "moments_muB": {"cell": 26.76, "Pd51": 0.43, "Pd55": 0.44, "Pd56": 0.39, "Pd65": 0.45, "Cl67": 0.13}, "work_function_eV": 5.69, "d_band_centres_from_the_fermi_level_eV": {"Pd51": -2.15, "Pd55": -2.16, "Pd56": -2.18, "Pd65": -1.73}, "cell's_moment_by_method_muB": {"r²SCAN+rVV10": 26.8, "rev-vdW-DF2": 0.0, "RPBE": 0.0}, "dipole_e_Å": -0.24}, {"state": "the path's start", "is": "a minimum", "energy_eV": 0.0, "lengths_Å": {"Pd65–Cl67": 4.4, "Pd56–Cl67": 2.46, "Pd51–Cl67": 2.49, "Pd55–Cl67": 2.47}}, {"state": "the saddle", "is": "a saddle", "energy_eV": 0.05, "lengths_Å": {"Pd65–Cl67": 3.8, "Pd56–Cl67": 2.39, "Pd51–Cl67": 2.42, "Pd55–Cl67": 2.96}, "angles_deg": {"Pd56–Cl67–Pd65": 72, "Pd51–Cl67–Pd65": 100, "Pd55–Cl67–Pd65": 133}, "imaginary_wavenumber_per_cm": 57, "bonded_neighbours_Å": {"Pd51": "Cl67 2.42, 9 Pd at 2.73 to 2.78", "Pd55": "9 Pd at 2.72 to 2.78", "Pd56": "Cl67 2.39, 9 Pd at 2.70 to 2.82", "Pd65": "Cl66 2.34, Pd53 2.57, Pd49 2.58, Pd52 2.70", "Cl67": "Pd56 2.39, Pd51 2.42"}, "bader_charges_e": {"Pd51": 0.12, "Pd55": 0.07, "Pd56": 0.12, "Pd65": 0.26, "Cl67": -0.42}, "moments_muB": {"cell": 26.57, "Pd51": 0.41, "Pd55": 0.43, "Pd56": 0.38, "Pd65": 0.45, "Cl67": 0.1}, "work_function_eV": 5.71, "dipole_e_Å": -0.25}, {"state": "the path's end", "is": "a minimum", "energy_eV": -0.46, "lengths_Å": {"Pd65–Cl67": 2.34, "Pd56–Cl67": 2.54, "Pd51–Cl67": 3.09, "Pd55–Cl67": 4.18}, "bonded_neighbours_Å": {"Pd51": "9 Pd at 2.72 to 2.78", "Pd55": "9 Pd at 2.71 to 2.78", "Pd56": "Cl67 2.54, 9 Pd at 2.69 to 2.82", "Pd65": "Cl66 2.30, Cl67 2.34, Pd53 2.56, Pd49 2.78, Pd52 2.93", "Cl67": "Pd65 2.34, Pd52 2.49, Pd56 2.54"}, "bader_charges_e": {"Pd51": 0.04, "Pd55": 0.01, "Pd56": 0.09, "Pd65": 0.32, "Cl67": -0.42}, "moments_muB": {"cell": 26.67, "Pd51": 0.41, "Pd55": 0.44, "Pd56": 0.41, "Pd65": 0.28, "Cl67": 0.07}, "work_function_eV": 5.66, "dipole_e_Å": -0.22, "other_bonds_since_the_reactants": "Pd52–Cl67 formed"}, {"state": "the surface after the step", "is": "a minimum", "bonded_neighbours_Å": {"Pd51": "9 Pd at 2.71 to 2.78", "Pd55": "9 Pd at 2.71 to 2.76", "Pd56": "9 Pd at 2.70 to 2.76"}, "bader_charges_e": {"Pd51": -0.01, "Pd55": -0.01, "Pd56": -0.01}, "moments_muB": {"cell": 25.64, "Pd51": 0.4, "Pd55": 0.38, "Pd56": 0.4}, "work_function_eV": 5.53, "cell's_moment_by_method_muB": {"r²SCAN+rVV10": 25.6, "rev-vdW-DF2": 0.0, "RPBE": 0.0}, "dipole_e_Å": -0.15}, {"state": "the leaving gas", "is": "a molecule of PdCl₂", "lengths_Å": {"Pd65–Cl67": 2.18}, "bonded_neighbours_Å": {"Pd65": "Cl67 2.18, Cl66 2.18", "Cl67": "Pd65 2.18"}, "bader_charges_e": {"Pd65": 0.68, "Cl67": -0.34}, "moments_muB": {"molecule": 2.0, "Pd65": 1.11, "Cl66": 0.44, "Cl67": 0.44}, "homo_lumo_gap_eV": {"r²SCAN+rVV10": 0.76}}]}, "structures": {"about": "Positions in Å of the reacting groups and the atoms that hold them, with the vacuum along +z. The minima and saddles are r²SCAN+rVV10's. The slab is periodic in its plane, so two bonded atoms may be printed a cell apart.", "the path's start": "Pd49 -0.01 6.36 12.65; Pd51 2.75 1.62 12.75; Pd52 1.38 4.00 12.75; Pd53 2.80 6.36 12.66; Pd54 1.39 8.70 12.84; Pd55 5.52 1.58 12.75; Pd56 4.10 4.01 12.79; Pd65 1.38 5.81 14.73; Cl66 1.33 8.12 15.17; Cl67 4.16 2.40 14.64", "the saddle": "Pd49 0.00 6.36 12.65; Pd51 2.78 1.58 12.75; Pd52 1.39 3.99 12.74; Pd53 2.80 6.36 12.66; Pd54 1.40 8.70 12.84; Pd55 5.52 1.59 12.74; Pd56 4.14 4.00 12.77; Pd65 1.40 5.80 14.74; Cl66 1.34 8.10 15.16; Cl67 3.63 2.71 14.72", "the path's end": "Pd49 0.02 6.36 12.73; Pd51 2.78 1.59 12.70; Pd52 1.37 3.98 12.74; Pd53 2.81 6.38 12.64; Pd54 1.38 8.73 12.80; Pd55 5.50 1.60 12.71; Pd56 4.12 3.99 12.78; Pd65 1.70 5.92 14.90; Cl66 1.08 8.13 15.09; Cl67 2.67 3.80 14.86"}, "notes_on_the_results": {"doubts": ["r²SCAN+rVV10 makes this slab magnetic, which is probably an artefact of the functional, and an adsorbate that quenches its moments pays for that."]}, "run_times": ["search for an adatom's site with the learned potential PET-MAD and D3(BJ), 2 runs (70 atoms): 526 to 529 s each on 16 vCPUs (AMD EPYC).", "r²SCAN+rVV10 relaxation, with the learned potential PET-MAD choosing the steps, 10 runs (67 to 70 atoms): 427 to 1,467 s each on 16 vCPUs (AMD EPYC, Intel Xeon, Intel Xeon 6975P-C).", "r²SCAN+rVV10 single point, with a search for lower electronic states, 13 runs (67 to 70 atoms): 284 to 1,055 s each on 16 vCPUs (AMD EPYC, AMD EPYC 9755, Intel Xeon, Intel Xeon 6975P-C).", "r²SCAN+rVV10 relaxations of a molecule in the DFT code, from several shapes and spins (3 atoms): 2,213 s on 8 vCPUs (Intel Xeon).", "starts for a second search with the learned potential PET-MAD and D3(BJ), 2 runs (70 atoms): 216 to 227 s each on 8 vCPUs (Intel Xeon).", "searches for saddles and their ends with a learned potential, and not DFT, 2 runs (70 atoms): 14 to 55 s each on one shared H100.", "single points on a second search's paths with the learned potential PET-MAD and D3(BJ), 2 runs (70 atoms): 50 to 61 s each on 4 vCPUs (AMD EPYC, Intel Xeon).", "search for the step's paths with the learned potential PET-MAD and D3(BJ), 2 runs (70 atoms): 1,586 to 2,219 s each on 16 vCPUs (Intel Xeon).", "r²SCAN+rVV10 search for saddles and their ends in the DFT code, with the learned potential PET-MAD choosing the steps (70 atoms): 13,555 s on 16 vCPUs (Intel Xeon).", "relaxations with the learned potential PET-MAD and D3(BJ) (67 atoms): 190 s on 8 vCPUs (Intel Xeon).", "r²SCAN+rVV10 relaxation of a molecule in the DFT code, with the learned potential PET-MAD choosing the steps, 2 runs (3 atoms): 61 to 85 s each on 8 vCPUs (AMD EPYC 9755, Intel Xeon).", "r²SCAN+rVV10 single point of a molecule in the DFT code, with a search for lower electronic states, 2 runs (3 atoms): 59 to 60 s each on 8 vCPUs (AMD EPYC 9755).", "rev-vdW-DF2 single point of a molecule in the DFT code, with a search for lower electronic states (3 atoms): 30 s on 8 vCPUs (AMD EPYC 9755).", "RPBE single point of a molecule in the DFT code, with a search for lower electronic states (3 atoms): 22 s on 8 vCPUs (AMD EPYC 9755).", "rev-vdW-DF2 single point, with a search for lower electronic states, 2 runs (70 atoms): 193 to 352 s each on 16 vCPUs (AMD EPYC, AMD EPYC 9755).", "RPBE single point, with a search for lower electronic states, 2 runs (70 atoms): 199 to 417 s each on 16 vCPUs (AMD EPYC, Intel Xeon 6975P-C).", "rev-vdW-DF2 single points on 3 structures in the DFT code, with a search for lower electronic states (70 atoms): 717 s on 16 vCPUs (Intel Xeon).", "RPBE single points on 3 structures in the DFT code, with a search for lower electronic states (70 atoms): 669 s on 16 vCPUs (AMD EPYC).", "r²SCAN+rVV10 force constants by finite differences in the DFT code, 4 runs (67 to 70 atoms): 2,550 to 4,280 s each on 16 vCPUs (Intel Xeon 6975P-C).", "r²SCAN+rVV10 force constants by finite differences in the DFT code (3 atoms): 282 s on 8 vCPUs (Intel Xeon)."]}